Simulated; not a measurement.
{"formula": "TaTe2", "space_group": "P6_3/mmc", "property": "Bader charges", "method": {"name": "r²SCAN+rVV10, with Bader's analysis of the density", "program": "our DFT code", "known_error": "In our tests on over 100 crystals, our DFT code's and VASP's mean charges of an element differed by 0.01 e in the median, and by about 0.3 e at most, in perchlorates, where our DFT code's match a calculation with all the electrons."}, "notes": ["A Bader charge is not an oxidation state: in a salt it's usually smaller, and in an alloy it also counts how the atoms share the space.", "Our own script averages the atoms' charges, and gives any maximum of the density on a bond between two like atoms of a non-metal or metalloid to those atoms.", "Electrons between the atoms, as in an electride, count as an atom's unless the density has a maximum there.", "The values leave out spin–orbit coupling.", "The remaining notes are on the crystal's structure and ground state.", "The magnetic orders were compared without spin–orbit coupling, which is strong on Ta, and can change which is lowest.", "r²SCAN+rVV10 can give a metal moments that are too large, or that the real one lacks, and can choose the wrong order."], "caution": "The crystal's structure or ground state is in some doubt; see the notes after the results.", "values": {"mean_charges_e": {"Ta": 1.3, "Te": -0.65}, "mean_basin_volumes_Å3": {"Ta": 16.2, "Te": 33.3}}, "structure": {"cell": {"a": 3.692, "c": 14.027}, "sites": [["Ta", "2b", 0, 0, 0.25], ["Te", "4f", "1/3", "2/3", 0.1206]], "relaxed_in": "r²SCAN+rVV10", "starting_structure": "a calculated one from the Alexandria database"}, "ground_state": {"method": "r²SCAN+rVV10", "program": "our DFT code", "energy_above_hull_meV_per_atom": 26, "magnetic_order": "antiferromagnetic", "kind_of_order_is_decided_in_this_method": false}, "notes_on_the_results": {"notes": ["The remaining notes are on the crystal's structure and ground state.", "The crystal lies 26 meV per atom above another structure of this formula, one from the Materials Project in space group C2/m.", "The magnetic order is undecided, since the lowest states are too close to rank with confidence."]}, "run_times": {"this_property": ["Our DFT code, r²SCAN+rVV10 single point with Bader charges (6 atoms, 784 k-points, spin-polarised): 73 s on 4 vCPUs (AMD EPYC)."]}}